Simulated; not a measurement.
{"formula": "AlF3", "space_group": "Cmcm", "property": "point defect", "of": {"defect": "interstitial Al"}, "method": {"name": "HSE06 supercell at one k-point, with the atoms held where r²SCAN left them after a search in PBEsol, and corrected for its size", "program": "VASP 6.6.1, with our DFT code for the band gap and the permittivities, and pydefect 0.10.1 for the correction", "known_error": "This sort of defect wasn't checked systematically, but donors' levels deeper than 0.1 eV were 0.3 eV from measured ones on average, and anion vacancies' 0.5 eV."}, "notes": ["Charges from +3 to −1 were calculated, in a supercell of 72 atoms whose images lie 9.9 Å apart. There, at one mean-value k-point, away from Γ, VASP relaxed 15 defect structures with PBEsol, and then, with r²SCAN, the best at each charge that the defect held. A relaxation stops, often at its first step in the second functional, once it is predicted to gain under 4 meV more in the first or 8 meV in the second, and that gain is counted. One that runs out of steps may have up to 50 meV left. The size correction (after Kumagai and Oba) uses a static permittivity of 4.1 to 4.3 by axis.", "Each charge's spin was chosen in PBEsol, at a k-point that splits degenerate levels, so a higher one may be the true one. Only its likeliest places were calculated, so a lower one may have been missed. Only the nearest neighbours are listed, so longer bonds may be left out.", "The remaining notes are on the crystal's structure and ground state.", "A real form can lie above another if it is made at high pressure or temperature. DFT can also misrank two forms, as r²SCAN puts rutile above anatase, and hcp Co above bcc.", "The gap of a halide in r²SCAN is typically 25 to 35% too narrow, by our tests."], "caution": "Some of these results are doubtful; see the notes after them.", "values": {"host_band_gap_eV": 10.26, "stable_charges": [3, 1, 0], "transition_levels": [{"charges": "+3/+1", "above_valence_band_eV": 4.43, "below_conduction_band_eV": 5.82}, {"charges": "+1/0", "above_valence_band_eV": 8.62, "below_conduction_band_eV": 1.64}]}, "structure": {"cell": {"a": 6.927, "b": 11.936, "c": 7.083}, "sites": [["Al", "4a", 0, 0, 0], ["Al", "8d", 0.25, 0.25, 0], ["F", "4c", 0, 0.0274, 0.25], ["F", "8f", 0, 0.2861, 0.0355], ["F", "8g", 0.2223, 0.7269, 0.25], ["F", "16h", 0.1841, 0.1051, 0.5313]], "relaxed_in": "r²SCAN", "starting_structure": "a measured one from the Crystallography Open Database"}, "ground_state": {"method": "r²SCAN", "program": "our DFT code", "energy_above_hull_meV_per_atom": 8, "magnetic_order": "none"}, "notes_on_the_results": {"notes": ["VASP then ran HSE06 on five of the defect's structures and on the perfect cell, with the atoms held. Those are the states that were stable in r²SCAN or might become so, and the hybrid hasn't tested any other charge. The valence-band top is the perfect cell's highest level, moved by r²SCAN's step from its k-point to the true top, and the gap of 10.3 eV is HSE06's by our DFT code.", "As the Fermi level rises through the gap, the defect's charge goes from +3 to +1, then 0. (+3/+1) lies 4.43 eV above the valence-band top and 5.82 eV below the conduction-band bottom. It takes more than one electron at once (negative U), and there the charge +2 lies 0.45 eV higher. (+1/0) lies 8.62 eV above the valence-band top and 1.64 eV below the conduction-band bottom. No negative state was found to be stable in the gap (though the crossing (0/−1) lies only 0.22 eV inside the conduction band).", "Counting from the valence-band top, the study from r²SCAN's energies, in the same gap, has (+3/+1) at 4.49 eV; (+1/0) at 8.49 eV.", "At a charge of +3, it has 5 F at 1.62 to 1.97 Å, and one F atom has moved 2.7 Å towards it. At a charge of +1, it has 15 F at 2.85 to 3.44 Å. At a charge of 0, with one unpaired electron and 74% of the atoms' spin on one Al, it has 16 F at 2.97 to 3.48 Å.", "HSE06 often makes so wide a gap too narrow, by a few tenths of an eV or, in the widest, by over 2 eV, so levels may lie further from one edge or both than is given, and one just inside the true gap may be missed.", "The remaining notes are on the crystal's structure and ground state.", "The crystal lies 8 meV per atom above another structure of this formula, a measured one (COD 1000467) in space group R-3c."]}, "run_times": {"this_property": ["Our DFT code, r²SCAN single point (24 atoms, 36 k-points): 9 s on 4 vCPUs (AMD EPYC).", "Our DFT code, HSE06 single point with band energies (24 atoms, 3×3×3 k-mesh, bands at 1 k-point): 30 s on 16 vCPUs (AMD EPYC).", "Our DFT code, r²SCAN single point with band energies (24 atoms, 84 k-points, bands at 4 k-points): 16 s on 4 vCPUs (AMD EPYC).", "Our DFT code, r²SCAN DFPT Γ-point phonons, permittivity and Born charges with their ground state (24 atoms, 36 k-points, further k-points of its own for the field's response): 34 s on 16 vCPUs (AMD EPYC).", "pydefect, finite-size charge corrections, 22 runs: 2 to 5 s each on 4 vCPUs (AMD EPYC), summing to 71 s.", "Its runs, timed or not, include those on the perfect crystal, and the semilocal search for the defect's structures."]}}